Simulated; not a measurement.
{"formula": "Ba4Sn2F", "space_group": "I4/mmm", "property": "Mössbauer parameters", "of": {"nucleus": "119Sn"}, "method": {"name": "r²SCAN", "program": "dft", "known_error": "In our tests its isomer shifts missed 27 measured ones by 0.12 mm/s on average, and its splittings were typically a quarter off, and too large for tin(II)."}, "notes": ["The parameters are for atoms at rest. Velocities are for the γ ray of 23.87 keV. The splitting has the sign of eQVzz, for the excited level's tabulated quadrupole moment Q of −132 mb (Stone, IAEA, INDC(NDS)-0833, 2021).", "The isomer shift is against CaSnO₃ or SnO₂, from the density at the nucleus by a straight line that is fitted to the measured shifts of 27 sites. How well it ranks similar crystals hasn't been tested.", "Spin–orbit coupling is left out, which can move the gradients at and beside Sn. In our tests it moved some heavy elements' by next to nothing, and Bi's in Bi₂Se₃ by over half."], "structure": {"cell": {"a": 5.35, "c": 18.894}, "sites": [["Ba", "4c", 0, 0.5, 0], ["Ba", "4e", 0, 0, 0.1824], ["Sn", "4e", 0, 0, 0.3694], ["F", "2a", 0, 0, 0]], "relaxed_in": "r²SCAN", "starting_structure": "a calculated one from the Alexandria database"}, "values": {"sites": {"Sn": {"isomer_shift_mm_per_s": 1.98, "quadrupole_splitting_mm_per_s": 0.22, "Vzz_1e21_V_per_m2": -2.69, "asymmetry": 0, "Vzz_axis": "along c (towards a neighbouring Ba)"}}}, "ground_state": {"method": "r²SCAN", "program": "dft", "energy_above_hull_meV_per_atom": 83, "magnetic_order": "none"}, "notes_on_the_results": {"notes": ["By Löwdin's projections, Sn's valence shell holds 1.43 s and 3.19 p electrons, of which the p orbital along the axis of Vzz holds 1.05 electrons, and the two across it 1.07 each on average. These counts move charge from anions to cations, so they compare only between sites with like neighbours, and to about 0.03 electron. In our tests an imbalance of under 0.2 electron followed the gradient poorly. In a few test crystals an s electron was worth about +3.6 mm/s of shift, and a p electron −0.4."]}, "run_times": {"this_property": ["r²SCAN single point with electric field gradients (7 atoms, 1,728 k-points): 15 s on 16 vCPUs (AMD EPYC).", "r²SCAN single point with electric field gradients (7 atoms, 800 k-points): 22 s on 4 vCPUs (AMD EPYC).", "r²SCAN single point (7 atoms, 392 k-points): 17 s on 4 vCPUs (AMD EPYC).", "Together these used 6.6 vCPU-minutes."]}}